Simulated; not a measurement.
{"formula": "NaP", "space_group": "P2_12_12_1", "property": "point defect", "of": {"defect": "Ge on P's site", "site": ["P", "4a", 0.1543, 0.1798, 0.1166]}, "method": {"name": "r²SCAN supercell at one k-point, searched from several starting structures in PBEsol, corrected for its size, and set against HSE06's band edges", "program": "VASP 6.6.1, with our DFT code for the band edges and the permittivity, and pydefect 0.10.1 for the correction", "known_error": "Twenty-four acceptors' levels were 0.26 eV from measured ones on average, and mostly too deep; formation energies were 0.5 eV off for Schottky and Frenkel pairs, nearly all in halides, and a like calculation of neutral oxygen vacancies was 0.8 eV off."}, "notes": ["The remaining notes are on the crystal's structure and ground state.", "The gap in r²SCAN is typically 20 to 30% too narrow, by our tests."], "caution": "Some of these results are doubtful; see the notes after them.", "values": {"host_band_gap_eV": 1.55, "stable_charges": [1, 0, -1], "transition_levels": [{"charges": "+1/0", "above_valence_band_eV": 0.09, "below_conduction_band_eV": 1.46}, {"charges": "0/-1", "above_valence_band_eV": 0.65, "below_conduction_band_eV": 0.9}], "formation_energy_with_fermi_level_at_valence_band_top_eV": {"+1": 0.73, "0": 0.83, "-1": 1.47}, "formation_energy_with_fermi_level_in_mid_gap_eV": 0.7, "growth_for_these_energies": {"favours_the_defect": "most", "chemical_potentials_from_elements_at_0_K_eV": {"Ge": -0.08, "P": -0.4}, "in_equilibrium_with": ["solid NaGeP from OQMD", "solid Na₅GeP₃ from the Materials Project"]}, "unpaired_electrons": {"+1": 0, "0": 1, "-1": 0}, "capture_of_a_carrier": {"charge_before": 0, "captures": "electron", "zero_phonon_line_eV": 0.9, "relaxation_energy_eV": 0.23, "mean_phonon_energy_meV": 23, "huang_rhys_factor": 9.8, "classical_barrier_to_nonradiative_capture_eV": 0.51, "emission_peak_if_radiative_eV": 0.68, "emission_width_at_300_K_eV": 0.26}}, "structure": {"cell": {"a": 5.605, "b": 6.02, "c": 10.084}, "sites": [["Na", "4a", 0.1149, 0.1125, 0.4185], ["Na", "4a", 0.1557, 0.3349, 0.7843], ["P", "4a", 0.1121, 0.5566, 0.5338], ["P", "4a", 0.1543, 0.1798, 0.1166]], "relaxed_in": "r²SCAN", "starting_structure": "a measured one from the Crystallography Open Database"}, "ground_state": {"method": "r²SCAN", "program": "our DFT code", "energy_above_hull_meV_per_atom": 0, "magnetic_order": "none"}, "notes_on_the_results": {"notes": ["Charges from +1 to −1 were calculated, in a supercell of 64 atoms whose images lie 11.7 Å apart. There, at one mean-value k-point, away from Γ, VASP relaxed ten defect structures with PBEsol, and then, with r²SCAN, the best at each charge that the defect held. A relaxation stops, often at its first step in the second functional, once it is predicted to gain under 4 meV more in the first or 8 meV in the second, and that gain is counted. One that runs out of steps may have up to 50 meV left. The size correction (after Kumagai and Oba) uses a static permittivity of 10.4 to 14.3 by axis. Of two sites it is on the one that is lowest at a charge of −1, by 0.14 eV in PBEsol. Its other charges were started only there, and on another site its levels may differ.", "Aligned by the mean electrostatic potential, HSE06's valence-band top lies 0.28 eV below r²SCAN's, and its conduction-band bottom 0.07 eV above r²SCAN's, whose gap is 1.20 eV with the supercell's settings. Unless it is said below, a deep level stays put while those edges move, so its depth changes by that edge's shift.", "At a charge of −1, it has 2 P at 2.42 Å, where P had 2 P at 2.22 to 2.25 Å. At a charge of 0, with one unpaired electron and 58% of the atoms' spin on one Ge, it has 2 P at 2.39 Å, where P had 2 P at 2.22 to 2.25 Å. At a charge of +1, it has 3 P at 2.39 to 2.59 Å, where P had 2 P at 2.22 to 2.25 Å, and lies 0.5 Å off the site, and one P atom has moved 0.9 Å towards the defect's site.", "At a charge of 0 the defect can capture an electron from the conduction-band bottom, which frees 0.90 eV. The atoms then move, by 1.7 amu^½ Å in mass-weighted distance, and give 0.23 eV to phonons, so the emission peaks at 0.68 eV. Of that relaxation, 0.10 eV is the correction for the cell's size, mostly for the ions' polarisation beyond it. The motion and its forces are only those within the cell. By the forces that set off that motion, the phonons' mean energy is 23 meV, and so the Huang–Rhys factor is 9.8. That makes the band 0.17 eV wide at half its height in the cold, and 0.26 eV at 300 K. The two states' parabolas cross 0.51 eV up, which is the classical barrier to capture without light. Any error in HSE06's gap passes into these energies. Stiff modes rule the phonons' mean energy, so the Huang–Rhys factor is a lower bound. In our tests in GaN, this method's emission peaks were 0.15 to 0.9 eV too low.", "With the Fermi level less than 0.08 eV below the conduction-band bottom its energy is below zero, so it would form until it had pushed the Fermi level back.", "The level (+1/0) lies inside r²SCAN's own valence band, and would leave the gap if it moved with that edge to HSE06's. The level (+1/0) lies so near the valence-band top that the charge +1 may not be stable. Only the nearest neighbours are listed, so longer bonds may be left out.", "Another form of this crystal is 4 meV per atom lower, so this one may be unstable to a distortion that this supercell can't hold."]}, "run_times": {"this_property": ["Our DFT code, r²SCAN single point (16 atoms, 36 k-points): 12 s on 4 vCPUs (AMD EPYC).", "Our DFT code, HSE06 single point (16 atoms, 75 k-points): 2.2 min on 16 vCPUs (AMD EPYC).", "Our DFT code, r²SCAN single point with band energies (16 atoms, 75 k-points, bands at 4 k-points): 16 s on 4 vCPUs (AMD EPYC).", "Our DFT code, r²SCAN DFPT Γ-point phonons, permittivity and Born charges with their ground state (16 atoms, 64 k-points, further k-points of its own for the field's response): 80 s on 16 vCPUs (AMD EPYC).", "pydefect, finite-size charge corrections, 31 runs: 2 to 5 s each on 4 vCPUs (AMD EPYC), summing to 1.8 min.", "Its runs, timed or not, include those on the perfect crystal, and any on an element, but not those behind its hull of competing phases."]}}